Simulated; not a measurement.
{"formula": "SrAg5Te4", "space_group": "Immm", "property": "plasma frequency and Fermi velocity", "method": {"name": "r²SCAN+rVV10", "program": "The DFT code and BoltzTraP2 26.3.1", "known_error": "In our tests on 28 metals, its plasma frequencies missed the measured ones by 13% in the median and were mostly too high, most of all in the magnets Fe and FeSn, at 1.7 and 2.6 times the measured."}, "notes": ["BoltzTraP2 interpolated the bands from 903 irreducible k-points. The sums over the Fermi surface are at 300 K, without spin–orbit coupling. The plasma frequency is Drude's, unscreened. All electrons are taken to have one mean free path λ, which isn't calculated. Correlations that make electrons heavier are left out."], "structure": {"cell": {"a": 4.452, "b": 8.49, "c": 14.527}, "sites": [["Ag", "2a", 0, 0, 0], ["Ag", "8l", 0, 0.1893, 0.3168], ["Sr", "2d", 0.5, 0, 0.5], ["Te", "4h", 0, 0.284, 0.5], ["Te", "4j", 0.5, 0, 0.2642]], "relaxed_in": "r²SCAN+rVV10", "starting_structure": "a calculated one from the Alexandria database"}, "values": {"plasma_frequency_eV": 2.25, "rms_fermi_velocity_1e5_m_per_s": 3.39, "resistivity_times_mean_free_path_1e-16_ohm_m2": 36.9, "lowest_plasma_frequency_eV": 1.62, "highest_plasma_frequency_eV": 2.78, "resistivity_times_mean_free_path_along_best_axis_1e-16_ohm_m2": 28.2, "resistivity_times_mean_free_path_along_worst_axis_1e-16_ohm_m2": 66.3}, "ground_state": {"method": "r²SCAN+rVV10", "program": "dft", "energy_above_hull_meV_per_atom": 94, "magnetic_order": "none"}, "notes_on_the_results": {"notes": ["The plasma frequency is 2.78 eV along a, 2.20 along b and 1.62 along c, with a root mean square of 2.25. On their own k-mesh, these sums have 0.47 states per eV and atom at the Fermi level.", "The resistivity times λ is 28.2 × 10⁻¹⁶ Ω m² along a, 32.4 along b and 66.3 along c, with a harmonic mean of 36.9."]}, "run_times": {"this_property": ["r²SCAN+rVV10 single point with band energies, 7 runs (10 atoms, 192 k-points): from 14 s (bands at 60 k-points) to 60 s (bands at 903 k-points) on 16 vCPUs, summing to 4.0 min.", "BoltzTraP2, band interpolation and Boltzmann transport, 4 runs (10 atoms, 4 bands): from 3 s (60 irreducible k-points) to 6 s (903 irreducible k-points) on 4 vCPUs (AMD EPYC), summing to 16 s.", "Together these used 64 vCPU-minutes."]}}